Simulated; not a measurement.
{"formula": "VNi3Rh", "space_group": "Cm", "property": "magnetic moments under pressure", "method": {"name": "r²SCAN, from cells of slightly less and more volume with the shape and atoms relaxed, at 0 K", "program": "dft", "known_error": "In our tests of r²SCAN on three strongly magnetic metals, the net moment's fall with pressure was within 12% of the measured one in two of them, but three times too small in YFe₂, and in 29 crystals whose d ln m/d ln V was 1 or more, another meta-GGA found no magnetic order in half, and typically differed by a factor of two in the rest."}, "notes": ["The remaining notes are on the crystal's structure and ground state.", "r²SCAN can give a metal moments that are too large, or that the real one lacks, and can choose the wrong order."], "values": {"log_moment_slope_with_log_volume": 3.07, "hydrostatic_bulk_modulus_GPa": 232}, "structure": {"cell": {"a": 8.011, "b": 3.562, "c": 5.662, "beta": 134.02}, "sites": [["V", "2a", 0, 0, 0], ["Ni", "2a", 0.1895, 0, 0.5801], ["Ni", "2a", 0.4025, 0, 0.2051], ["Ni", "2a", 0.7939, 0, 0.3976], ["Rh", "2a", 0.5984, 0, 0.8022]], "relaxed_in": "r²SCAN", "starting_structure": "a calculated one from the Alexandria database"}, "ground_state": {"method": "r²SCAN", "program": "dft", "energy_above_hull_meV_per_atom": 65, "magnetic_order": "ferromagnetic"}, "notes_on_the_results": {"notes": ["With 2% less and more volume (steps of 0.02 in ln V), and the shape and atoms relaxed, in the same magnetic order, the pressure changes by +4.87 and −4.41 GPa, which is a bulk modulus of 232 GPa. Each 1% of volume changes a by 0.30%, b by 0.33% and c by 0.31%, and the angles too.", "The integral of the spin density's size, which is 0.42 μB per atom, changes by −5.87% when squeezed and by +6.42% when stretched, so d ln m/d ln V is 3.07. The net moment changes by −0.052 and +0.044 μB per formula unit."]}, "run_times": {"this_property": ["r²SCAN relaxation in a fixed cell, 9 runs (5 atoms, 1,440 k-points, spin-polarised): from 24 s (2 steps) to 83 s (3 steps) on 16 vCPUs, summing to 6.7 min."]}}